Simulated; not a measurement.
{"material": "amorphous SiO₂/largely crystalline HfO₂ with an oxide layer of 75% Dy and 25% Y", "family": "dipole layers between amorphous silica and largely crystalline hafnia", "design": {"dopant": "Y", "codopant": "Dy", "share": 75}, "added_cations_1e14_per_cm2": {"Dy": 5.44, "Y": 1.81}, "method": "Learned potentials made this structure. NEP89 quenched the two films, and PET-MAD relaxed them, and then, with every mass set to 25 u, melted the middle of the stack at 5000 K, held it at 3200 K for 4.5 ps, cooled it to 1400 K in 9 ps and then to 100 K, and relaxed it. r²SCAN in our DFT code at 500 eV (PAW, Γ point, dipole correction) then relaxed it for up to 12 steps, towards 0.12 eV/Å. Atoms tagged 0 stayed where the potentials put them, and those tagged 2 moved as one body. The undoped stacks' and crystalline oxides' values were calculated beforehand in our DFT code, with the same PAW files. A threshold shift is the vacuum step of a blank, which is the same stack with a layer of HfO₂, less this stack's. The learned potential is poor for open 4f shells, so it melted Y in place of Dy, and only the DFT relaxation tells the two apart. There Dy is trivalent, with its 4f electrons held in the core, so their levels are left out of the gap.", "check_against_measurements": "This method missed its check: for six elements, differences between mean shifts were 0.32 V off, where 0.25 was allowed and predicting no change gives 0.44. That supports a large change's direction, and not its size. The other quantities are unchecked. Measured with Dy alone, in other stacks: about −0.25 V from a 1 nm cap, of which an unknown share reached the interface (Van Elshocht et al., Journal of Vacuum Science and Technology B 27, 209, 2009). Measured with Y alone, in other stacks: −0.14 V for 0.1 nm of its oxide, and −0.22 V for 0.7 nm (Zheng et al., IEEE Transactions on Electron Devices, 2022).", "limits": "There is no silicon channel, gate metal or fixed charge, and the layer was put at the interface by hand. The potentials have no explicit long-range electrostatics. PET-MAD's energies favour large dipoles more than r²SCAN's do, so it probably exaggerates differences between layers. The slab's free faces can set its gap. The melt's height is fixed by an assumed volume for each oxide, which the added thickness mostly repeats.", "note": "This is one small glass. Its step scatters from glass to glass by 0.6 to 1.2 V, depending on the layer, so only the mean of many is a prediction. A state's shares are as our DFT code divides it among the atoms, and another division would give other shares.", "caution": "Some of these results are doubtful; see the notes after them.", "zero_of_the_shifts": "The blank only adds HfO₂ to HfO₂, which should shift nothing, yet its vacuum step lies 0.26 ± 0.05 V from that of the stack with no layer, for an unknown cause. So the zero of these shifts is unsure by about that much, and those from the blank were mostly more negative than the measured ones.", "threshold_shift_of_all_cells_V": {"mean": -0.321, "standard_error": 0.068, "cells": 128, "mean_from_the_stack_with_no_layer": -0.056}, "r2SCAN": {"vacuum_step_hafnia_less_silica_eV": 0.008, "slab_gap_eV": 3.501, "highest_filled_state_shares": {"O": 0.94, "Si": 0.0, "Hf": 0.04, "Dy": 0.01, "Y": 0.01}, "lowest_empty_state_shares": {"O": 0.61, "Si": 0.37, "Hf": 0.0, "Dy": 0.01, "Y": 0.0}, "threshold_shift_V": -1.626, "largest_force_left_eV_per_angstrom": 0.061, "dopants": {"Dy": {"effective_coordination_number": 5.36, "oxygen_bond_angstrom": 2.272, "share_of_its_oxygens_on_Si": 0.39, "share_of_its_oxygens_on_Hf": 0.61}, "Y": {"effective_coordination_number": 6.09, "oxygen_bond_angstrom": 2.306, "share_of_its_oxygens_on_Si": 0.0, "share_of_its_oxygens_on_Hf": 1.0}}, "Si_O_Si_bridges": 43, "oxygens_on_one_Si": 9, "O_O_bonds": 0}, "structure_from_the_learned_potentials": {"cell_angstrom": [10.5, 10.5, 29.0], "elements": "O O O O O O Si Si O Si Si O Si Si O O O Si O O O O O Si O Si O O O O O O Si O O Si Si Si O Si O O O O Si O O O Si O O Si Si Si O Si O O O Si O Si O O O Si O O O Si O O O Hf O Hf O O Hf O O O O O Hf Hf O O O O O O Hf O Hf O O O O Hf O O O O O O Hf Hf Hf Hf O O Hf O O O Hf Hf O O O Hf O O O Hf Hf Hf O Hf O O O Hf Hf O O Hf O O O O O Hf Dy O O Dy Y Y O O O Dy O O Dy O Dy O O O Dy O", "tags": "01001011010111000000111110000110010111011001010100001110001000111111111121122112221212221211211211112221111212112222212221212222212112111211211111111111111111111111", "positions_angstrom": [[6.141, 8.973, 7.302], [2.263, 5.245, 12.451], [9.391, 1.949, 9.062], [10.166, 5.298, 6.256], [0.829, 7.742, 9.906], [6.963, 2.756, 8.415], [8.314, 3.215, 9.202], [1.537, 10.018, 13.292], [1.742, 6.793, 5.484], [5.048, 8.707, 10.209], [8.683, 5.002, 6.862], [8.788, 0.63, 11.111], [6.484, 4.331, 11.471], [0.452, 7.412, 13.608], [5.403, 3.307, 6.457], [3.148, 7.397, 7.661], [1.824, 9.548, 7.985], [3.17, 6.574, 6.256], [3.683, 3.306, 8.435], [4.172, 9.455, 9.051], [4.834, 9.616, 11.535], [6.06, 3.787, 12.883], [0.416, 5.207, 10.491], [3.777, 2.969, 10.069], [4.473, 7.183, 10.406], [0.199, 6.823, 6.006], [8.494, 9.266, 6.578], [4.538, 7.1, 5.528], [6.724, 8.22, 5.007], [4.312, 1.626, 10.791], [5.26, 0.901, 13.327], [7.877, 6.436, 6.641], [0.592, 8.653, 8.572], [2.324, 3.253, 10.72], [10.077, 9.801, 9.055], [9.029, 0.424, 9.54], [10.32, 6.717, 10.676], [10.385, 9.468, 15.586], [7.638, 0.006, 8.816], [7.454, 7.399, 11.099], [0.09, 8.432, 16.835], [3.407, 5.007, 6.508], [8.854, 4.558, 8.436], [10.261, 6.897, 12.281], [5.357, 8.448, 5.945], [6.694, 5.922, 11.279], [4.016, 9.436, 6.287], [9.372, 0.104, 15.917], [8.147, 7.855, 5.796], [7.968, 3.675, 6.177], [6.979, 1.038, 6.469], [7.304, 10.127, 7.29], [4.296, 0.576, 12.112], [4.469, 5.744, 9.714], [8.217, 0.638, 13.63], [4.506, 4.257, 7.423], [0.11, 7.644, 7.408], [5.345, 5.358, 8.337], [6.605, 8.328, 10.035], [3.329, 9.028, 7.736], [9.567, 7.525, 5.028], [6.842, 2.643, 6.805], [7.7, 3.564, 10.69], [0.173, 10.383, 12.544], [1.243, 10.155, 14.896], [9.409, 0.946, 12.593], [2.88, 5.481, 9.727], [1.763, 8.362, 13.186], [4.932, 4.253, 10.56], [1.947, 4.848, 10.93], [8.801, 7.004, 10.242], [2.763, 0.311, 12.637], [10.493, 3.563, 23.991], [5.644, 7.164, 16.148], [1.55, 10.204, 18.381], [10.492, 10.253, 22.466], [5.242, 9.135, 22.179], [7.017, 5.642, 20.209], [5.09, 6.454, 19.763], [5.241, 6.413, 21.979], [5.242, 3.883, 22.169], [6.99, 3.564, 23.989], [4.2, 3.041, 16.74], [8.742, 9.138, 22.173], [5.273, 1.172, 19.911], [6.992, 5.002, 22.46], [10.494, 6.369, 23.931], [10.49, 1.12, 23.943], [6.795, 2.531, 19.518], [1.741, 9.133, 22.174], [8.424, 8.022, 18.788], [3.523, 5.135, 20.335], [1.741, 7.661, 23.563], [3.488, 10.485, 20.319], [3.489, 3.874, 18.469], [8.743, 3.888, 22.177], [8.708, 2.554, 17.711], [5.117, 5.117, 18.263], [9.111, 5.305, 18.126], [6.999, 9.399, 18.147], [5.25, 1.162, 21.982], [8.742, 6.416, 21.977], [3.489, 8.809, 23.993], [8.698, 0.033, 18.406], [3.639, 7.503, 16.378], [6.829, 8.913, 16.18], [5.082, 3.468, 14.699], [1.742, 2.414, 23.568], [8.917, 6.354, 19.833], [5.241, 7.662, 23.566], [1.85, 5.062, 18.244], [6.761, 2.997, 15.684], [10.494, 5.0, 22.46], [3.492, 6.367, 23.935], [1.746, 6.41, 21.977], [10.49, 8.811, 23.99], [3.492, 10.248, 22.465], [10.272, 9.267, 18.743], [6.991, 6.37, 23.934], [6.992, 8.812, 23.992], [8.743, 1.168, 21.982], [1.763, 1.172, 19.803], [1.744, 3.881, 22.173], [0.004, 10.44, 20.391], [3.493, 3.561, 23.99], [3.493, 4.999, 22.46], [8.741, 7.666, 23.562], [5.243, 2.416, 23.564], [3.494, 1.119, 23.934], [8.62, 1.547, 19.696], [1.738, 1.161, 21.985], [3.306, 7.553, 19.52], [0.249, 7.598, 19.701], [6.992, 10.254, 22.467], [2.661, 1.763, 16.111], [10.494, 2.364, 19.698], [5.362, 0.066, 18.243], [8.742, 2.415, 23.568], [2.051, 2.336, 18.035], [0.017, 5.176, 20.401], [6.996, 1.121, 23.942], [3.503, 0.077, 16.223], [9.731, 4.406, 15.51], [1.772, 6.295, 19.873], [0.927, 3.84, 14.086], [9.875, 8.299, 14.468], [3.695, 2.486, 19.872], [6.602, 9.565, 13.846], [3.53, 9.202, 17.88], [7.076, 4.052, 17.653], [7.573, 8.189, 12.461], [6.983, 10.466, 20.331], [3.069, 2.899, 14.41], [9.311, 6.381, 16.189], [7.223, 5.953, 16.318], [0.73, 2.428, 15.79], [0.132, 3.558, 17.797], [5.674, 7.817, 18.322], [3.332, 6.822, 14.276], [9.994, 2.391, 13.108], [5.229, 7.885, 14.279], [1.008, 6.269, 14.597], [8.837, 2.133, 15.363], [4.737, 5.35, 15.047]]}, "structure_after_r2SCAN": {"cell_angstrom": [10.5, 10.5, 29.0], "elements": "O O O O O O Si Si O Si Si O Si Si O O O Si O O O O O Si O Si O O O O O O Si O O Si Si Si O Si O O O O Si O O O Si O O Si Si Si O Si O O O Si O Si O O O Si O O O Si O O O Hf O Hf O O Hf O O O O O Hf Hf O O O O O O Hf O Hf O O O O Hf O O O O O O Hf Hf Hf Hf O O Hf O O O Hf Hf O O O Hf O O O Hf Hf Hf O Hf O O O Hf Hf O O Hf O O O O O Hf Dy O O Dy Y Y O O O Dy O O Dy O Dy O O O Dy O", "tags": "01001011010111000000111110000110010111011001010100001110001000111111111121122112221212221211211211112221111212112222212221212222212112111211211111111111111111111111", "positions_angstrom": [[6.141, 8.973, 7.302], [2.334, 5.192, 12.349], [9.391, 1.949, 9.062], [10.166, 5.298, 6.256], [0.884, 7.722, 9.871], [6.963, 2.756, 8.415], [8.333, 3.205, 9.183], [1.741, 9.93, 13.043], [1.742, 6.793, 5.484], [5.131, 8.686, 10.142], [8.683, 5.002, 6.862], [8.825, 0.601, 11.095], [6.566, 4.34, 11.405], [0.673, 7.346, 13.424], [5.403, 3.307, 6.457], [3.148, 7.397, 7.661], [1.824, 9.548, 7.985], [3.17, 6.574, 6.256], [3.683, 3.306, 8.435], [4.172, 9.455, 9.051], [5.098, 9.642, 11.442], [6.226, 3.775, 12.809], [0.479, 5.141, 10.352], [3.851, 2.957, 10.049], [4.497, 7.196, 10.412], [0.199, 6.823, 6.006], [8.494, 9.266, 6.578], [4.538, 7.1, 5.528], [6.724, 8.22, 5.007], [4.481, 1.637, 10.707], [5.453, 0.921, 13.234], [7.877, 6.436, 6.641], [0.592, 8.653, 8.572], [2.389, 3.202, 10.682], [10.077, 9.801, 9.055], [9.035, 0.423, 9.532], [10.388, 6.644, 10.586], [10.696, 9.39, 15.377], [7.638, 0.006, 8.816], [7.536, 7.373, 10.945], [0.498, 8.312, 16.561], [3.407, 5.007, 6.508], [8.854, 4.558, 8.436], [10.36, 6.777, 12.188], [5.357, 8.448, 5.945], [6.734, 5.923, 11.155], [4.016, 9.436, 6.287], [9.729, 0.026, 15.805], [8.147, 7.855, 5.796], [7.968, 3.675, 6.177], [6.979, 1.038, 6.469], [7.304, 10.127, 7.29], [4.506, 0.58, 12.012], [4.518, 5.746, 9.732], [8.457, 0.529, 13.601], [4.506, 4.257, 7.423], [0.11, 7.644, 7.408], [5.345, 5.358, 8.337], [6.653, 8.23, 9.846], [3.329, 9.028, 7.736], [9.567, 7.525, 5.028], [6.842, 2.643, 6.805], [7.777, 3.558, 10.664], [0.368, 10.322, 12.315], [1.528, 10.092, 14.649], [9.591, 0.86, 12.515], [2.937, 5.469, 9.681], [1.962, 8.277, 12.918], [4.98, 4.252, 10.551], [1.997, 4.798, 10.846], [8.881, 6.932, 10.116], [2.96, 0.25, 12.42], [10.925, 3.394, 23.696], [5.971, 7.019, 15.949], [1.94, 10.107, 18.078], [10.923, 10.085, 22.17], [5.674, 8.967, 21.883], [7.445, 5.496, 19.862], [5.495, 6.316, 19.49], [5.673, 6.245, 21.684], [5.674, 3.715, 21.874], [7.421, 3.396, 23.693], [4.518, 2.842, 16.524], [9.173, 8.97, 21.877], [5.688, 1.044, 19.629], [7.423, 4.834, 22.164], [10.926, 6.201, 23.635], [10.921, 0.952, 23.647], [7.19, 2.41, 19.324], [2.172, 8.965, 21.878], [8.851, 7.875, 18.447], [3.932, 4.987, 20.045], [2.172, 7.493, 23.267], [3.908, 10.322, 19.996], [3.871, 3.739, 18.225], [9.174, 3.72, 21.881], [9.073, 2.455, 17.536], [5.482, 5.012, 17.96], [9.519, 5.197, 17.865], [7.407, 9.279, 17.873], [5.681, 0.994, 21.686], [9.173, 6.247, 21.681], [3.92, 8.641, 23.698], [9.093, -0.094, 18.193], [3.962, 7.383, 16.26], [7.164, 8.789, 15.914], [5.344, 3.35, 14.62], [2.173, 2.246, 23.272], [9.353, 6.251, 19.558], [5.673, 7.494, 23.27], [2.263, 4.956, 17.949], [7.072, 2.95, 15.558], [10.925, 4.832, 22.164], [3.924, 6.198, 23.639], [2.178, 6.242, 21.681], [10.922, 8.642, 23.694], [3.923, 10.079, 22.169], [10.675, 9.146, 18.458], [7.422, 6.202, 23.638], [7.424, 8.643, 23.696], [9.174, 1.0, 21.686], [2.165, 1.03, 19.536], [2.175, 3.713, 21.877], [0.447, 10.277, 20.112], [3.924, 3.392, 23.694], [3.924, 4.831, 22.164], [9.172, 7.497, 23.266], [5.675, 2.248, 23.268], [3.926, 0.95, 23.639], [9.014, 1.419, 19.46], [2.169, 0.993, 21.689], [3.733, 7.421, 19.281], [0.668, 7.479, 19.416], [7.424, 10.085, 22.171], [2.938, 1.602, 15.896], [10.89, 2.218, 19.475], [5.792, -0.027, 17.938], [9.174, 2.247, 23.273], [2.413, 2.23, 17.826], [0.443, 5.032, 20.089], [7.428, 0.952, 23.646], [3.852, -0.059, 15.963], [10.02, 4.288, 15.302], [2.192, 6.178, 19.584], [1.173, 3.721, 13.937], [10.119, 8.292, 14.242], [4.106, 2.343, 19.619], [6.76, 9.525, 13.733], [3.94, 9.13, 17.692], [7.497, 4.018, 17.508], [7.702, 8.208, 12.264], [7.372, 10.292, 20.044], [3.314, 2.795, 14.238], [9.659, 6.285, 15.969], [7.577, 5.86, 16.086], [1.011, 2.314, 15.644], [0.514, 3.457, 17.62], [6.08, 7.711, 18.09], [3.555, 6.742, 14.246], [10.214, 2.294, 12.987], [5.459, 7.768, 14.106], [1.216, 6.255, 14.47], [9.129, 2.058, 15.25], [4.985, 5.25, 14.926]]}, "notes_on_the_results": {"known_limit": "Where our DFT code holds a lanthanide's 4f shell in the core, it uses pslibrary's PAW files with an added f projector. That projector was set by agreement with VASP, so a repeat in VASP isn't wholly independent. "}, "run_times": ["melt and quench of 2 cells with the learned potential PET-MAD, 64 runs (164 atoms): 2,912 to 4,964 s each on 4 vCPUs (AMD EPYC, Intel Xeon).", "r²SCAN relaxation in our DFT code, 128 runs (164 atoms): 131 to 1,145 s each on 16 vCPUs (AMD EPYC, Intel Xeon).", "HSE06 single point in our DFT code, 4 runs (164 atoms): 548 to 1,209 s each on 16 vCPUs (AMD EPYC, Intel Xeon)."]}